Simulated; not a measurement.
{"formula": "C3H3AgN2O3S", "space_group": "P2_1/c", "property": "band gap under pressure", "method": {"name": "r²SCAN+rVV10, from cells of slightly less and more volume with the shape and atoms relaxed, at 0 K", "program": "dft", "known_error": "In our tests of r²SCAN on nine mostly stiff crystals without moments, the gap's dE/d ln V was on average 1.0 eV from the measured one and its dE/dP 7 meV per GPa, though a soft crystal's error per GPa can be many times that."}, "notes": ["Its molecules, chains or layers are only weakly bound to one another, so the modulus, and any slope per GPa, is rough.", "The remaining notes are on the crystal's structure and ground state.", "r²SCAN+rVV10 puts Cu's and Ag's filled d levels too high, so such a compound's gap is typically 0.6 to 1.1 eV too narrow, and can close."], "caution": "The crystal's structure or ground state is in some doubt; see the notes after the results.", "structure": {"cell": {"a": 7.039, "b": 5.471, "c": 14.291, "beta": 90.9}, "sites": [["Ag", "2a", 0, 0, 0], ["Ag", "2b", 0.5, 0, 0], ["C", "4e", 0.1558, 0.0496, 0.2086], ["C", "4e", 0.2527, 0.5907, 0.7759], ["C", "4e", 0.2854, 0.6854, 0.2337], ["O", "4e", 0.175, 0.5691, 0.9531], ["O", "4e", 0.3556, 0.2401, 0.8817], ["O", "4e", 0.5019, 0.6433, 0.9055], ["N", "4e", 0.1299, 0.5807, 0.6308], ["N", "4e", 0.2081, 0.6985, 0.1478], ["H", "4e", 0.1045, 0.2348, 0.2128], ["H", "4e", 0.2182, 0.5787, 0.0934], ["H", "4e", 0.3567, 0.5243, 0.2599], ["S", "4e", 0.3258, -0.005, 0.3886]], "relaxed_in": "r²SCAN+rVV10", "starting_structure": "a measured one from the Crystallography Open Database"}, "values": {"gap_slope_with_pressure_meV_per_GPa": -61.5, "gap_slope_with_log_volume_eV": 1.53, "least_direct_gap_slope_with_log_volume_eV": 1.91, "hydrostatic_bulk_modulus_GPa": 25.0}, "ground_state": {"method": "r²SCAN+rVV10", "program": "dft", "energy_above_hull_meV_per_atom": 284, "band_gap_eV": 3.58, "magnetic_order": "none"}, "notes_on_the_results": {"notes": ["With 2% less and more volume (steps of 0.02 in ln V), and the shape and atoms relaxed, the pressure changes by +0.54 and −0.46 GPa, which is a bulk modulus of 25.0 GPa. Each 1% of volume changes a by 1.13%, b by −0.02% and c by −0.11%, and the angles too.", "The r²SCAN+rVV10 gap changes by −29 meV when squeezed and by +32 meV when stretched, so dE/d ln V is 1.53 eV and dE/dP is −61.5 meV per GPa.", "The least direct gap changes by −36 meV when squeezed and by +40 meV when stretched, so its dE/d ln V is 1.91 eV and its dE/dP is −76.6 meV per GPa.", "The remaining notes are on the crystal's structure and ground state.", "Its volume ends 6% smaller and its cell's a ends 7% shorter than in the measured structure from which it began. The calculation leaves out thermal and zero-point expansion."]}, "run_times": {"this_property": ["r²SCAN+rVV10 relaxation in a fixed cell, 9 runs (52 atoms, 80 k-points): from 45 s (5 steps) to 89 s (9 steps) on 16 vCPUs, summing to 9.8 min.", "r²SCAN+rVV10 single point with band energies, 3 runs (52 atoms, 24 k-points): from 17 s (bands at 30 k-points) to 19 s (bands at 40 k-points) on 16 vCPUs (AMD EPYC), summing to 53 s.", "Together these used 2.9 vCPU-hours."]}}